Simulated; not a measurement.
{"formula": "Sc3Sb2S", "space_group": "P-3m1", "property": "optical response and colour of a metal", "method": {"name": "r²SCAN", "program": "dft", "known_error": "In our tests on 21 metals, its reflectance near 633 nm missed the measured one by 4 percentage points in the median, but by 19 to 28 in copper, TiN and AuAl₂, and in an earlier test by 38 in VN."}, "notes": ["The spectrum is that of independent particles, without local fields or spin–orbit coupling. The free electrons' damping isn't calculated, but taken as 0.1 eV. The transitions between bands are smeared by 0.1 eV, and their lifetimes, which would smooth peaks and dips, are left out.", "A reflectance is a flat surface's at normal incidence, and the colour is that of its mirror reflection in daylight. They and ε are means over polarisations. The film is free-standing and has that mean ε, and the sunlight is AM1.5G. The sphere is far smaller than the wavelength, and a value for a range is a mean over photon energy.", "The lowest plasmon is taken as the first energy at which ε₁ rises through zero with an ε₂ under 2, or under 5 if that zero is sharp. The strongest peak of energy loss can lie far higher. Over 8 eV ε₁ often grazes zero, so the plasmon can be many eV wide, and another zero could have counted. Its energy hasn't been tested against measurement."], "values": {"unscreened_plasma_energy_of_free_electrons_eV": 3.23, "least_unscreened_plasma_energy_over_polarisations_eV": 2.18, "polarisation_of_plasmon_and_onset": "across c", "lowest_plasmon_eV": 16.89, "interband_onset_eV": null, "reflectance_percent": {"450 nm": 39, "550 nm": 42, "633 nm": 44, "650 nm": 45}, "permittivity_at_633_nm": {"ε1": 4.4, "ε2": 14}, "interband_ε2": {"0.5 eV": 13, "0.75 eV": 28, "1 eV": 13, "1.25 eV": 8.9, "1.5 eV": 12, "2 eV": 14, "3 eV": 11, "5 eV": 7.4}, "colour_CIELAB": {"L*": 71, "a*": 1, "b*": 3, "C*": 3}, "sunlight_absorbed_by_an_opaque_piece_percent": 56, "daylight_through_a_10_nm_film_percent": 34, "width_of_hyperbolic_range_eV": 0.13, "absorption_of_a_small_sphere_in_water_um2_per_um3": {"400 to 700 nm": 16, "700 to 1350 nm": 7.0}, "mean_interband_ε2_from_800_to_2500_nm": 16}, "structure": {"cell": {"a": 3.981, "c": 9.913}, "sites": [["Sc", "1a", 0, 0, 0], ["Sc", "2d", "1/3", "2/3", 0.3564], ["Sb", "2d", "1/3", "2/3", 0.8221], ["S", "1b", 0, 0, 0.5]], "relaxed_in": "r²SCAN", "starting_structure": "a calculated one from the Open Quantum Materials Database"}, "ground_state": {"method": "r²SCAN", "program": "dft", "energy_above_hull_meV_per_atom": 63, "magnetic_order": "none"}, "notes_on_the_results": {"notes": ["The free electrons' plasma energy is 3.23 eV (3.6 across c and 2.2 along c). The plasmon is given for light polarised across c, where the crystal conducts best. That polarisation's ε₁ first rises through zero at 1.05 eV, but with an ε₂ of 8.6 that is too damped to count as a plasmon. The lowest zero that is sharp, or has little loss, is the plasmon at 16.89 eV.", "Up to 8 eV, the mean ε₂ of the transitions between bands has local peaks of 33 at 0.7 eV and 17 at 1.7 eV. For light polarised across c, the ε₂ of the transitions between bands is already over 1 at 0.3 eV, the lowest energy that is looked at, so no onset is given. A clear window, in which it stays under 1 just above the plasmon, is looked for only where the plasmon lies under 5 eV.", "At 633 nm, depending on the polarisation, it reflects 45% across c and 42% along c, a contrast of 3 points.", "Between 0.5 and 5 eV, a small sphere of it in water absorbs with its most prominent peak at 1.05 eV, where its cross-section for each volume is 9.4 μm² per μm³ and ε is −0.06 + 8.7i for the polarisation that absorbs most. By 5 eV that cross-section has risen further, to 54. The sphere's plasmon needs ε₁ near −3.5 and a small ε₂.", "From 0.37 eV to 0.50 eV the crystal is hyperbolic: ε₁ is negative for one polarisation and positive for another, and in both larger in size than ε₂. The loss matters least at 0.40 eV, where ε is −50 + 28i across c and 20 + 11i along c. Its lower end is set by the positive ε₁, and just beyond it ε is 11 + 12i along c. Its upper end is set by the negative ε₁, and just beyond it ε is −22 + 23i across c."]}, "run_times": {"this_property": ["r²SCAN single point with independent-particle optics (6 atoms, 605 k-points, 54 empty bands): 7.4 min on 4 vCPUs (AMD EPYC)."]}}